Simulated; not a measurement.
{"material": "amorphous Ba₀.₈La₀.₂O₁.₁ on 4H-SiC", "family": "amorphous insulators on GaN and silicon carbide", "design": {"channel": "4H-SiC", "host": "Ba", "guest": "La", "share": 0.2, "nitrogen": 0}, "what": "one cell of amorphous Ba₀.₈La₀.₂O₁.₁", "formula": "Ba32La8O44", "method": "Quenched from the melt with the learned potential PET-MAD, which also gave the vibrations, and relaxed with its cell in r²SCAN (our DFT code). The gap with vibrations is from one snapshot, so its difference from the gap at rest is noisy. A gap is at Γ. It passes over one filled level for every 20 anions, and up to as many empty ones that are spread over fewer than ten atoms. The optical permittivity is from r²SCAN in VASP.", "check_against_measurements": {"summary": "Barriers for holes were compared with 18 photoemission values from three groups, mostly of simple oxides on GaN. A change of insulator within one group's values was 0.63 eV off, against 1.03 eV for predicting no change, but among the metal oxides alone it was hardly better than predicting no change. Barriers for electrons failed the same check (1.6 eV off, no better than no change), and oxynitrides, the interface's own dipole and the other properties are unchecked.", "properties": {"barrier for holes": {"bar": "missed, with an error in a change of 0.63 eV, where 0.5 was allowed and predicting no change gives 1.03", "least_change_taken_as_resolved": "0.65 eV"}}, "failed": {"barrier for electrons": "an error in a change of 1.63 eV, against a bar of 0.50 and 1.60 for predicting no change"}}, "known_limit": "Against 12 measured cases on GaN and SiC, ten of this method's conduction edges were within about 0.8 eV, as often high as low. MgO's was about 3 eV too low, and that of an oxide of Al and Ti 1.5 eV too high. So a change in the barrier for electrons between insulators was no better than predicting none.", "caveats": ["By our own rule, a cell is partly crystallised if its cations' strongest Bragg peak is over half a perfect crystal's. Glassy ones have 0.15 to 0.4 of it, and some lie between.", "The hybrid's gaps of these glasses can miss those of real films by about 2 eV either way. Silica's is 9.9 eV against a measured 8.9 (Afanas'ev and Stesmans, 2000), and MgO's barriers on GaN are 2.3 eV for holes and 0.1 for electrons, against a measured 1.2 and 2.8 (Supardan and colleagues, 2019)."], "quench_ps": 13.8, "partly_crystallised": false, "gap_ev": {"r2scan": 2.883, "hse06": 3.771, "dielectric_dependent_pbe0": 4.638, "dielectric_dependent_pbe0_with_vibrations": 4.497}, "cations": {"Ba": {"anions_around": 4.938, "median_bond_angstrom": 2.662}, "La": {"anions_around": 5.25, "median_bond_angstrom": 2.379}}, "largest_force_left_ev_angstrom": 0.039, "structure_from_learned_potential": {"lattice_angstrom": [[12.405, 0.0, 0.0], [0.0, 12.405, 0.0], [0.0, 0.0, 12.405]], "sites_fractional": [["O", 0.516, 0.4849, 0.9946], ["Ba", 0.9105, 0.7613, 0.4832], ["O", 0.2961, 0.9637, 0.2347], ["O", 0.9871, 0.6477, 0.9224], ["Ba", 0.8706, 0.1773, 0.0624], ["Ba", 0.7848, 0.0795, 0.6122], ["O", 0.223, 0.3273, 0.8913], ["O", 0.7974, 0.9302, 0.4567], ["Ba", 0.665, 0.7841, 0.0378], ["Ba", 0.8331, 0.5154, 0.0015], ["Ba", 0.1852, 0.5531, 0.3492], ["O", 0.3824, 0.6041, 0.3636], ["Ba", 0.1568, 0.945, 0.0703], ["O", 0.1244, 0.7241, 0.4419], ["Ba", 0.6493, 0.3253, 0.9447], ["O", 0.2507, 0.8814, 0.6812], ["La", 0.0864, 0.4599, 0.9099], ["O", 0.1392, 0.0098, 0.4738], ["O", 0.3197, 0.3141, 0.2175], ["O", 0.3221, 0.2362, 0.5372], ["Ba", 0.5936, 0.945, 0.4244], ["Ba", 0.8873, 0.874, 0.8825], ["O", 0.5157, 0.4324, 0.6464], ["O", 0.7561, 0.3589, 0.1178], ["Ba", 0.3467, 0.0135, 0.5647], ["Ba", 0.6616, 0.7964, 0.6758], ["Ba", 0.4794, 0.0273, 0.1256], ["Ba", 0.5159, 0.2168, 0.6574], ["Ba", 0.5912, 0.5314, 0.2003], ["O", 0.7882, 0.6125, 0.1739], ["O", 0.4675, 0.7263, 0.7325], ["O", 0.0747, 0.132, 0.0702], ["O", 0.0183, 0.4821, 0.1315], ["Ba", 0.3809, 0.323, 0.0277], ["O", 0.5165, 0.7287, 0.1645], ["O", 0.2404, 0.5678, 0.8792], ["O", 0.6002, 0.1316, 0.4976], ["Ba", 0.858, 0.4271, 0.2689], ["Ba", 0.1169, 0.3069, 0.1649], ["La", 0.6836, 0.2198, 0.352], ["O", 0.8515, 0.169, 0.2683], ["O", 0.7482, 0.9507, 0.7619], ["Ba", 0.8759, 0.3065, 0.7376], ["Ba", 0.1441, 0.7364, 0.8114], ["Ba", 0.4221, 0.4153, 0.4458], ["Ba", 0.7032, 0.4519, 0.5546], ["La", 0.0738, 0.9561, 0.6585], ["O", 0.9565, 0.3144, 0.9253], ["O", 0.6924, 0.1994, 0.7797], ["La", 0.8837, 0.6138, 0.7446], ["O", 0.763, 0.471, 0.7883], ["O", 0.7829, 0.6411, 0.5867], ["O", 0.7382, 0.7037, 0.848], ["O", 0.4021, 0.8522, 0.4474], ["O", 0.2732, 0.8153, 0.9504], ["O", 0.6282, 0.4028, 0.3636], ["Ba", 0.5775, 0.566, 0.8099], ["Ba", 0.0134, 0.6859, 0.1329], ["O", 0.0108, 0.8774, 0.2289], ["Ba", 0.3267, 0.4459, 0.7421], ["O", 0.5257, 0.9065, 0.9582], ["La", 0.631, 0.044, 0.8755], ["O", 0.0999, 0.3057, 0.3728], ["O", 0.4891, 0.0144, 0.7316], ["Ba", 0.9764, 0.155, 0.4273], ["Ba", 0.3402, 0.6482, 0.0347], ["Ba", 0.2753, 0.1698, 0.347], ["La", 0.1538, 0.8752, 0.3442], ["O", 0.5232, 0.1751, 0.9884], ["O", 0.967, 0.7968, 0.6792], ["O", 0.7674, 0.9802, 0.0214], ["O", 0.8113, 0.2765, 0.4929], ["O", 0.0184, 0.4703, 0.7357], ["Ba", 0.8223, 0.9669, 0.238], ["Ba", 0.1003, 0.1632, 0.8698], ["O", 0.0722, 0.9563, 0.848], ["Ba", 0.1351, 0.3375, 0.5723], ["La", 0.3976, 0.874, 0.822], ["Ba", 0.3265, 0.7002, 0.5655], ["La", 0.3847, 0.7701, 0.2793], ["O", 0.9988, 0.1318, 0.6591], ["O", 0.6214, 0.0521, 0.265], ["O", 0.2154, 0.7102, 0.2037], ["O", 0.2573, 0.4936, 0.5564]]}, "structure_after_r2scan": {"lattice_angstrom": [[12.872, 0.466, -0.331], [0.466, 12.877, -0.478], [-0.331, -0.478, 11.526]], "sites_fractional": [["O", 0.5208, 0.4816, 0.0118], ["Ba", 0.8694, 0.7387, 0.4688], ["O", 0.3736, 0.9832, 0.3146], ["O", 0.9952, 0.6482, 0.9029], ["Ba", 0.9054, 0.1437, 0.0849], ["Ba", 0.7825, 0.0626, 0.6066], ["O", 0.2292, 0.3298, 0.8911], ["O", 0.7544, 0.9033, 0.4444], ["Ba", 0.6327, 0.8059, 0.0107], ["Ba", 0.8693, 0.4545, 0.0365], ["Ba", 0.1938, 0.5816, 0.3168], ["O", 0.398, 0.604, 0.3386], ["Ba", 0.1526, 0.9312, 0.0536], ["O", 0.0406, 0.7142, 0.3567], ["Ba", 0.6582, 0.3179, 0.9727], ["O", 0.2495, 0.8523, 0.6638], ["La", 0.1035, 0.4738, 0.905], ["O", 0.1281, 0.0019, 0.4654], ["O", 0.3254, 0.294, 0.2341], ["O", 0.3176, 0.2623, 0.5389], ["Ba", 0.5699, 0.9841, 0.4249], ["Ba", 0.8793, 0.8714, 0.8665], ["O", 0.4995, 0.4756, 0.6536], ["O", 0.7982, 0.3194, 0.1542], ["Ba", 0.3329, 0.9734, 0.5445], ["Ba", 0.6419, 0.7888, 0.6496], ["Ba", 0.4568, 0.0788, 0.1332], ["Ba", 0.5024, 0.207, 0.6622], ["Ba", 0.6038, 0.5538, 0.2193], ["O", 0.8091, 0.5868, 0.2074], ["O", 0.4935, 0.7408, 0.7862], ["O", 0.1204, 0.1262, 0.0969], ["O", 0.0814, 0.5099, 0.1108], ["Ba", 0.3831, 0.3471, 0.0387], ["O", 0.5204, 0.7331, 0.1536], ["O", 0.2459, 0.5633, 0.8605], ["O", 0.6168, 0.1661, 0.501], ["Ba", 0.8666, 0.4306, 0.3394], ["Ba", 0.1254, 0.3175, 0.1596], ["La", 0.6971, 0.2228, 0.3368], ["O", 0.8536, 0.1164, 0.2933], ["O", 0.7224, 0.9438, 0.7428], ["Ba", 0.8775, 0.2952, 0.7396], ["Ba", 0.1444, 0.7249, 0.7826], ["Ba", 0.4146, 0.4014, 0.4096], ["Ba", 0.6789, 0.4369, 0.5662], ["La", 0.0698, 0.9501, 0.6568], ["O", 0.9837, 0.2998, 0.9503], ["O", 0.6947, 0.1956, 0.7882], ["La", 0.8664, 0.5944, 0.759], ["O", 0.7706, 0.4633, 0.8281], ["O", 0.7706, 0.6101, 0.5783], ["O", 0.7427, 0.7123, 0.8475], ["O", 0.4644, 0.8149, 0.4902], ["O", 0.2794, 0.809, 0.9352], ["O", 0.6153, 0.3982, 0.3572], ["Ba", 0.5893, 0.5674, 0.8395], ["Ba", 0.9637, 0.6838, 0.1298], ["O", 0.9908, 0.8848, 0.1691], ["Ba", 0.3344, 0.4252, 0.7286], ["O", 0.5057, 0.95, 0.9671], ["La", 0.626, 0.0519, 0.8746], ["O", 0.0534, 0.3337, 0.3596], ["O", 0.4702, 0.0217, 0.7104], ["Ba", 0.9849, 0.1674, 0.4427], ["Ba", 0.3462, 0.6549, 0.0316], ["Ba", 0.2586, 0.1563, 0.3504], ["La", 0.1053, 0.8636, 0.3233], ["O", 0.5167, 0.2041, 0.9802], ["O", 0.9651, 0.8159, 0.655], ["O", 0.7611, 0.9904, 0.0062], ["O", 0.823, 0.295, 0.4919], ["O", 0.0041, 0.4513, 0.7262], ["Ba", 0.7921, 0.9481, 0.2305], ["Ba", 0.1189, 0.1679, 0.8744], ["O", 0.0693, 0.9585, 0.8574], ["Ba", 0.1277, 0.3869, 0.5546], ["La", 0.3894, 0.8857, 0.8218], ["Ba", 0.3872, 0.6599, 0.5785], ["La", 0.4081, 0.7839, 0.297], ["O", 0.9821, 0.1176, 0.6653], ["O", 0.6193, 0.0716, 0.2506], ["O", 0.2336, 0.7622, 0.2259], ["O", 0.2508, 0.5195, 0.5343]]}, "run_times": ["r²SCAN and HSE06 on the channel's crystal in our DFT code (8 atoms): 8 s on 16 vCPUs (Intel Xeon).", "melt, quench and vibrations of the glass with PET-MAD, 6 runs (84 atoms): 1,101 to 1,841 s each on 4 vCPUs (AMD EPYC).", "r²SCAN relaxation of the glass in our DFT code, 6 runs (84 atoms): 346 to 811 s each on 16 vCPUs (AMD EPYC, Intel Xeon).", "levels of the glass in our DFT code, once with HSE06 and twice with dielectric-dependent PBE0, 6 runs (84 atoms): 245 to 793 s each on 16 vCPUs (AMD EPYC, Intel Xeon).", "melt and quench of the insulator on the channel with PET-MAD, 10 runs (264 atoms): 775 to 1,111 s each on 16 vCPUs (AMD EPYC).", "r²SCAN relaxation of the stack in our DFT code, 10 runs (360 atoms): 279 to 1,041 s each on 16 vCPUs (Intel Xeon)."]}